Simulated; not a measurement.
{"material": "amorphous SiO₂/largely crystalline HfO₂ with an oxide layer of 50% Nb and 50% Tm", "family": "dipole layers between amorphous silica and largely crystalline hafnia", "design": {"dopant": "Tm", "codopant": "Nb", "share": 50}, "added_cations_1e14_per_cm2": {"Nb": 3.63, "Tm": 3.63}, "method": "Learned potentials made this structure. NEP89 quenched the two films, and PET-MAD relaxed them, and then, with every mass set to 25 u, melted the middle of the stack at 5000 K, held it at 3200 K for 4.5 ps, cooled it to 1400 K in 9 ps and then to 100 K, and relaxed it. r²SCAN in our DFT code at 500 eV (PAW, Γ point, dipole correction) then relaxed it for up to 12 steps, towards 0.12 eV/Å. Atoms tagged 0 stayed where the potentials put them, and those tagged 2 moved as one body. The undoped stacks' and crystalline oxides' values were calculated beforehand in our DFT code, with the same PAW files. A threshold shift is the vacuum step of a blank, which is the same stack with a layer of HfO₂, less this stack's. The learned potential is poor for open 4f shells, so it melted Lu in place of Tm, and only the DFT relaxation tells the two apart. There Tm is trivalent, with its 4f electrons held in the core, so their levels are left out of the gap.", "check_against_measurements": "This method missed its check: for six elements, differences between mean shifts were 0.32 V off, where 0.25 was allowed and predicting no change gives 0.44. That supports a large change's direction, and not its size. The other quantities are unchecked. No measured shift was compared for Nb. No measured shift was compared for Tm.", "limits": "There is no silicon channel, gate metal or fixed charge, and the layer was put at the interface by hand. The potentials have no explicit long-range electrostatics. PET-MAD's energies favour large dipoles more than r²SCAN's do, so it probably exaggerates differences between layers. The slab's free faces can set its gap. The melt's height is fixed by an assumed volume for each oxide, which the added thickness mostly repeats.", "note": "This is one small glass. Its step scatters from glass to glass by 0.6 to 1.2 V, depending on the layer, so only the mean of many is a prediction. A state's shares are as our DFT code divides it among the atoms, and another division would give other shares.", "caution": "Some of these results are doubtful; see the notes after them.", "zero_of_the_shifts": "The blank only adds HfO₂ to HfO₂, which should shift nothing, yet its vacuum step lies 0.26 ± 0.05 V from that of the stack with no layer, for an unknown cause. So the zero of these shifts is unsure by about that much, and those from the blank were mostly more negative than the measured ones. This layer's mean shift is negative from the blank and positive from the stack with no layer, so the calculation doesn't show which way it moves a threshold.", "threshold_shift_of_all_cells_V": {"mean": -0.153, "standard_error": 0.073, "cells": 128, "mean_from_the_stack_with_no_layer": 0.112}, "r2SCAN": {"vacuum_step_hafnia_less_silica_eV": -3.086, "slab_gap_eV": 2.699, "highest_filled_state_shares": {"Si": 0.04, "O": 0.95, "Hf": 0.0, "Tm": 0.01, "Nb": 0.0}, "lowest_empty_state_shares": {"Si": 0.0, "O": 0.31, "Hf": 0.06, "Tm": 0.01, "Nb": 0.61}, "threshold_shift_V": 1.064, "largest_force_left_eV_per_angstrom": 0.094, "dopants": {"Nb": {"effective_coordination_number": 4.26, "oxygen_bond_angstrom": 1.901, "share_of_its_oxygens_on_Si": 0.22, "share_of_its_oxygens_on_Hf": 0.5}, "Tm": {"effective_coordination_number": 5.29, "oxygen_bond_angstrom": 2.216, "share_of_its_oxygens_on_Si": 0.36, "share_of_its_oxygens_on_Hf": 0.36}}, "Si_O_Si_bridges": 43, "oxygens_on_one_Si": 10, "O_O_bonds": 0}, "structure_from_the_learned_potentials": {"cell_angstrom": [10.5, 10.5, 30.0], "elements": "Si O Si O Si O Si Si O O O Si O Si O O O Si O O O O Si O Si O O O O Si O O O O O O Si Si Si Si Si O O O O O Si O O O O O O O O O Si O O O Si Si O O O Si O Si O O Si Si O O Hf Hf O O Hf O Hf O O O O Hf Hf O Hf O Hf O O Hf O O O O O Hf O Hf O O O O Hf O O O O Hf O O Hf O O Hf Hf O O Hf O Hf Hf O Hf O O O Hf O O O Hf O O O O O O Hf Hf O Tm O Nb O Nb O O Nb O O O Tm O O O Tm Nb O O O Tm O O O", "tags": "010100001111110111111101100110010010111010000111100000100001010011010010121221122121122112221112211121211111221211112211122212121221221222121222111111111111111111111111", "positions_angstrom": [[3.743, 9.258, 7.512], [7.295, 5.256, 10.905], [0.996, 9.025, 6.67], [3.663, 1.638, 11.075], [5.669, 6.847, 7.678], [3.729, 0.395, 7.725], [1.188, 6.043, 6.351], [9.689, 3.949, 6.12], [7.626, 9.828, 12.507], [1.465, 8.371, 13.772], [0.889, 4.892, 17.195], [8.725, 1.038, 9.545], [1.582, 8.371, 10.918], [1.483, 3.941, 10.927], [6.398, 7.084, 9.103], [5.868, 5.103, 13.219], [9.664, 2.83, 16.241], [4.791, 8.342, 15.959], [0.236, 4.516, 10.101], [8.817, 10.028, 10.108], [5.164, 7.101, 15.077], [1.199, 2.383, 11.31], [3.985, 4.706, 6.472], [9.074, 1.331, 13.348], [2.14, 1.076, 11.186], [5.349, 4.508, 5.547], [6.988, 3.467, 7.38], [8.966, 2.065, 10.758], [1.817, 0.055, 12.392], [10.188, 5.199, 8.785], [9.614, 4.097, 7.747], [8.999, 9.57, 14.84], [8.946, 6.193, 9.07], [3.477, 3.138, 6.711], [1.587, 4.854, 12.259], [4.702, 2.614, 8.792], [6.426, 4.35, 11.945], [8.625, 9.144, 11.444], [4.135, 2.974, 10.255], [4.295, 1.884, 7.408], [8.803, 2.543, 12.31], [2.595, 9.152, 6.363], [4.532, 5.652, 7.723], [8.241, 4.316, 5.414], [0.747, 9.041, 8.281], [2.839, 3.95, 10.056], [0.44, 4.638, 13.401], [8.071, 7.707, 11.028], [10.023, 9.007, 12.258], [8.18, 1.117, 6.376], [0.695, 7.567, 6.004], [9.844, 1.242, 8.385], [0.072, 10.287, 6.182], [0.232, 5.026, 5.533], [1.819, 0.243, 9.836], [2.716, 5.594, 5.947], [6.854, 4.629, 6.229], [5.634, 1.477, 6.596], [7.288, 1.22, 8.787], [5.228, 3.766, 11.054], [9.772, 1.103, 6.734], [8.192, 0.044, 13.874], [5.046, 8.304, 7.175], [3.22, 8.6, 8.905], [7.289, 3.066, 12.445], [7.656, 6.539, 10.007], [6.85, 6.189, 6.739], [1.808, 9.15, 9.517], [0.929, 5.877, 7.962], [10.278, 2.436, 5.936], [1.163, 9.045, 12.373], [7.044, 1.832, 7.291], [0.711, 7.847, 16.938], [3.035, 3.116, 22.573], [5.349, 1.423, 19.204], [1.786, 6.608, 24.16], [5.89, 4.863, 24.583], [6.596, 3.088, 18.798], [2.707, 10.069, 20.491], [0.64, 4.859, 24.586], [1.787, 3.111, 24.159], [9.254, 2.92, 18.927], [8.285, 3.11, 22.574], [4.016, 10.106, 18.935], [4.77, 1.34, 17.201], [9.698, 8.358, 23.055], [7.037, 3.111, 24.16], [4.103, 4.951, 20.906], [2.717, 3.097, 20.484], [0.642, 8.359, 24.58], [4.449, 8.363, 23.055], [5.564, 10.112, 22.77], [4.144, 1.342, 20.884], [5.343, 4.814, 19.215], [6.845, 0.634, 14.575], [0.642, 1.361, 24.582], [8.284, 6.614, 22.573], [6.571, 10.247, 18.999], [0.903, 6.57, 19.09], [5.487, 8.593, 19.327], [3.083, 4.864, 24.532], [7.971, 6.668, 20.438], [0.312, 6.607, 22.77], [6.444, 3.124, 15.744], [4.096, 8.296, 20.832], [1.566, 8.412, 20.518], [8.025, 10.171, 20.471], [6.216, 6.703, 19.258], [0.315, 3.111, 22.769], [3.033, 10.11, 22.572], [8.539, 7.793, 18.582], [9.699, 4.859, 23.056], [1.539, 4.773, 20.695], [6.877, 1.435, 20.728], [0.154, 1.327, 19.322], [6.813, 4.813, 20.671], [8.334, 1.364, 24.531], [1.786, 10.109, 24.157], [0.052, 8.512, 18.973], [1.61, 1.302, 20.736], [3.476, 6.2, 18.709], [9.7, 1.361, 23.056], [5.891, 1.361, 24.585], [7.035, 6.612, 24.158], [7.947, 3.125, 20.513], [3.084, 8.361, 24.53], [2.544, 6.55, 20.529], [3.083, 1.363, 24.525], [9.448, 8.293, 20.848], [8.331, 4.862, 24.528], [4.449, 4.862, 23.056], [9.368, 4.934, 20.865], [8.334, 8.362, 24.532], [8.283, 10.112, 22.574], [0.056, 4.684, 19.164], [5.563, 3.111, 22.771], [3.034, 6.611, 22.573], [5.892, 8.364, 24.582], [8.597, 5.381, 18.345], [0.31, 10.11, 22.77], [6.887, 8.472, 20.815], [4.451, 1.361, 23.054], [7.037, 10.111, 24.161], [5.563, 6.613, 22.768], [5.06, 4.936, 15.044], [3.049, 5.552, 15.947], [5.429, 1.577, 15.379], [6.217, 5.276, 17.161], [0.923, 3.181, 16.192], [3.342, 8.171, 16.831], [5.934, 8.272, 17.228], [2.217, 6.529, 17.188], [1.74, 1.576, 16.567], [1.266, 3.014, 18.905], [4.228, 2.561, 14.518], [7.912, 3.658, 17.159], [1.228, 3.585, 14.441], [9.758, 3.781, 12.703], [9.383, 10.262, 18.942], [3.015, 10.442, 17.0], [7.427, 6.852, 17.282], [9.431, 1.367, 20.955], [4.534, 9.893, 15.513], [1.392, 10.179, 18.705], [10.242, 7.874, 14.88], [8.361, 6.818, 15.811], [4.077, 3.174, 19.03], [10.448, 5.894, 14.201]]}, "structure_after_r2SCAN": {"cell_angstrom": [10.5, 10.5, 30.0], "elements": "Si O Si O Si O Si Si O O O Si O Si O O O Si O O O O Si O Si O O O O Si O O O O O O Si Si Si Si Si O O O O O Si O O O O O O O O O Si O O O Si Si O O O Si O Si O O Si Si O O Hf Hf O O Hf O Hf O O O O Hf Hf O Hf O Hf O O Hf O O O O O Hf O Hf O O O O Hf O O O O Hf O O Hf O O Hf Hf O O Hf O Hf Hf O Hf O O O Hf O O O Hf O O O O O O Hf Hf O Tm O Nb O Nb O O Nb O O O Tm O O O Tm Nb O O O Tm O O O", "tags": "010100001111110111111101100110010010111010000111100000100001010011010010121221122121122112221112211121211111221211112211122212121221221222121222111111111111111111111111", "positions_angstrom": [[3.743, 9.258, 7.512], [7.286, 5.327, 10.946], [0.996, 9.025, 6.67], [3.655, 1.672, 11.087], [5.669, 6.847, 7.678], [3.729, 0.395, 7.725], [1.188, 6.043, 6.351], [9.689, 3.949, 6.12], [7.589, 9.826, 12.548], [1.475, 8.417, 13.81], [0.693, 5.103, 17.213], [8.726, 1.087, 9.55], [1.529, 8.412, 10.928], [1.458, 3.945, 10.926], [6.398, 7.084, 9.103], [5.776, 5.186, 13.21], [9.511, 2.988, 16.271], [4.635, 8.506, 15.935], [0.209, 4.504, 10.103], [8.897, 10.125, 10.222], [5.034, 7.251, 15.082], [1.179, 2.393, 11.339], [3.985, 4.706, 6.472], [8.989, 1.405, 13.3], [2.136, 1.097, 11.187], [5.349, 4.508, 5.547], [6.988, 3.467, 7.38], [8.896, 2.183, 10.721], [1.795, 0.084, 12.403], [10.188, 5.199, 8.785], [9.614, 4.097, 7.747], [8.872, 9.759, 14.914], [8.946, 6.193, 9.07], [3.477, 3.138, 6.711], [1.533, 4.893, 12.245], [4.702, 2.614, 8.792], [6.367, 4.432, 11.939], [8.625, 9.178, 11.494], [4.118, 2.998, 10.24], [4.295, 1.884, 7.408], [8.721, 2.63, 12.272], [2.595, 9.152, 6.363], [4.532, 5.652, 7.723], [8.241, 4.316, 5.414], [0.747, 9.041, 8.281], [2.806, 3.95, 10.05], [0.355, 4.726, 13.358], [8.09, 7.767, 10.992], [9.995, 8.973, 12.387], [8.18, 1.117, 6.376], [0.695, 7.567, 6.004], [9.844, 1.242, 8.385], [0.072, 10.287, 6.182], [0.232, 5.026, 5.533], [1.836, 0.257, 9.84], [2.716, 5.594, 5.947], [6.854, 4.629, 6.229], [5.634, 1.477, 6.596], [7.288, 1.22, 8.787], [5.188, 3.835, 11.034], [9.772, 1.103, 6.734], [8.079, 0.167, 13.872], [5.046, 8.304, 7.175], [3.22, 8.6, 8.905], [7.212, 3.149, 12.467], [7.665, 6.571, 10.0], [6.85, 6.189, 6.739], [1.808, 9.165, 9.513], [0.929, 5.877, 7.962], [10.278, 2.436, 5.936], [1.163, 9.07, 12.395], [7.044, 1.832, 7.291], [0.548, 8.049, 16.908], [2.775, 3.332, 22.563], [5.128, 1.628, 19.178], [1.526, 6.823, 24.15], [5.63, 5.078, 24.573], [6.379, 3.294, 18.788], [2.474, 10.28, 20.466], [0.38, 5.074, 24.576], [1.527, 3.326, 24.149], [9.038, 3.124, 18.933], [8.025, 3.325, 22.564], [3.797, 10.31, 18.921], [4.596, 1.503, 17.173], [9.438, 8.574, 23.045], [6.777, 3.326, 24.15], [3.87, 5.156, 20.895], [2.494, 3.315, 20.466], [0.382, 8.574, 24.57], [4.189, 8.578, 23.045], [5.304, 10.327, 22.76], [3.907, 1.554, 20.866], [5.135, 5.025, 19.199], [6.709, 0.798, 14.502], [0.382, 1.576, 24.572], [8.024, 6.829, 22.563], [6.352, 10.445, 18.987], [0.694, 6.785, 19.08], [5.267, 8.79, 19.31], [2.823, 5.079, 24.522], [7.759, 6.871, 20.407], [0.052, 6.822, 22.76], [6.268, 3.253, 15.762], [3.862, 8.513, 20.824], [1.329, 8.631, 20.505], [7.798, 10.365, 20.452], [6.013, 6.906, 19.223], [0.055, 3.326, 22.759], [2.773, 10.325, 22.562], [8.347, 7.991, 18.562], [9.439, 5.074, 23.046], [1.314, 4.992, 20.695], [6.643, 1.641, 20.713], [-0.063, 1.536, 19.315], [6.576, 5.016, 20.663], [8.074, 1.579, 24.521], [1.526, 10.324, 24.147], [-0.15, 8.717, 18.925], [1.375, 1.508, 20.737], [3.274, 6.407, 18.706], [9.44, 1.576, 23.046], [5.631, 1.576, 24.575], [6.775, 6.827, 24.148], [7.715, 3.33, 20.498], [2.824, 8.576, 24.52], [2.317, 6.768, 20.512], [2.823, 1.578, 24.515], [9.207, 8.501, 20.841], [8.071, 5.077, 24.518], [4.189, 5.077, 23.046], [9.136, 5.144, 20.868], [8.074, 8.577, 24.522], [8.023, 10.328, 22.564], [-0.156, 4.907, 19.168], [5.303, 3.326, 22.761], [2.774, 6.826, 22.563], [5.632, 8.579, 24.572], [8.379, 5.578, 18.373], [0.05, 10.325, 22.76], [6.652, 8.672, 20.793], [4.191, 1.576, 23.044], [6.777, 10.326, 24.151], [5.303, 6.828, 22.758], [4.906, 5.071, 15.014], [2.872, 5.71, 15.953], [5.277, 1.703, 15.332], [6.044, 5.458, 17.137], [0.763, 3.378, 16.208], [3.196, 8.336, 16.812], [5.766, 8.48, 17.21], [2.027, 6.713, 17.163], [1.599, 1.805, 16.632], [1.05, 3.231, 18.919], [4.098, 2.712, 14.477], [7.739, 3.838, 17.155], [1.107, 3.706, 14.454], [9.678, 3.859, 12.681], [9.173, 10.463, 18.949], [2.83, 10.61, 16.96], [7.236, 7.044, 17.248], [9.198, 1.578, 20.947], [4.398, 10.058, 15.485], [1.186, 10.395, 18.682], [10.094, 8.018, 14.743], [8.22, 6.984, 15.808], [3.857, 3.387, 19.012], [10.342, 5.998, 14.132]]}, "notes_on_the_results": {"known_limit": "Where our DFT code holds a lanthanide's 4f shell in the core, it uses pslibrary's PAW files with an added f projector. That projector was set by agreement with VASP, so a repeat in VASP isn't wholly independent. "}, "run_times": ["melt and quench of 2 cells with the learned potential PET-MAD, 64 runs (168 atoms): 2,195 to 6,364 s each on 4 vCPUs (AMD EPYC, Intel Xeon).", "r²SCAN relaxation in our DFT code, 128 runs (168 atoms): 156 to 834 s each on 16 vCPUs (AMD EPYC, Intel Xeon).", "HSE06 single point in our DFT code, 4 runs (168 atoms): 662 to 961 s each on 16 vCPUs (AMD EPYC)."]}